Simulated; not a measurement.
{"formula": "C14H22Cu3O16S2", "space_group": "P-1", "property": "band gap and magnetic moments under pressure", "method": {"name": "r²SCAN+rVV10, from cells of slightly less and more volume with the shape and atoms relaxed, at 0 K", "program": "dft", "known_error": "In our tests of r²SCAN on nine mostly stiff crystals without moments, the gap's dE/d ln V was on average 1.0 eV from the measured one and its dE/dP 7 meV per GPa, though a soft crystal's error per GPa can be many times that, and those tests say nothing of a magnet's slopes."}, "notes": ["Its molecules, chains or layers are only weakly bound to one another, so the modulus, and any slope per GPa, is rough.", "The remaining notes are on the crystal's structure and ground state.", "r²SCAN binds monovalent Cu in oxides too weakly against divalent Cu and the metal, by about 0.1 eV for each Cu atom in our test against measurement. So it makes Cu₂O unstable against CuO and Cu, though the real one is stable.", "Without a U, the gap in r²SCAN+rVV10 of a compound with moments on an open d shell can be several times too narrow.", "r²SCAN+rVV10 can choose the wrong magnetic order, or give one to a crystal that really has none."], "structure": {"cell": {"a": 5.564, "b": 8.831, "c": 11.971, "alpha": 86.23, "beta": 75.62, "gamma": 78.02}, "sites": [["Cu", "1a", 0, 0, 0], ["Cu", "2i", 0.4456, 0.0932, 0.1069], ["H", "2i", 0.0353, 0.9978, 0.3677], ["H", "2i", 0.0476, 0.3172, 0.1681], ["H", "2i", 0.0915, 0.2335, 0.5021], ["H", "2i", 0.1119, 0.2777, 0.7026], ["H", "2i", 0.1497, 0.8131, 0.6287], ["H", "2i", 0.2473, 0.6902, 0.9556], ["H", "2i", 0.299, 0.9664, 0.5647], ["H", "2i", 0.2839, 0.7037, 0.0804], ["H", "2i", 0.2895, 0.182, 0.9271], ["H", "2i", 0.2918, 0.384, 0.1617], ["H", "2i", 0.3292, 0.3623, 0.3396], ["C", "2i", 0.1512, 0.9358, 0.6356], ["C", "2i", 0.206, 0.954, 0.7503], ["C", "2i", 0.2079, 0.3107, 0.5171], ["C", "2i", 0.2205, 0.3339, 0.6302], ["C", "2i", 0.3406, 0.3846, 0.4255], ["C", "2i", 0.3686, 0.4313, 0.6495], ["C", "2i", 0.4917, 0.4876, 0.4426], ["O", "2i", 0.0168, 0.9786, 0.8359], ["O", "2i", 0.2128, 0.3582, 0.8655], ["O", "2i", 0.2266, 0.2886, 0.1712], ["O", "2i", 0.2618, 0.6236, 0.8174], ["O", "2i", 0.2697, 0.7616, 0.0092], ["O", "2i", 0.3104, 0.084, 0.9712], ["O", "2i", 0.3657, 0.5768, 0.1954], ["O", "2i", 0.4349, 0.9389, 0.7537], ["S", "2i", 0.3704, 0.4579, 0.7948]], "relaxed_in": "r²SCAN+rVV10", "starting_structure": "a measured one from the Crystallography Open Database"}, "values": {"gap_slope_with_pressure_meV_per_GPa": -107, "gap_slope_with_log_volume_eV": 1.97, "least_direct_gap_slope_with_log_volume_eV": 1.97, "log_moment_slope_with_log_volume": 0.05, "hydrostatic_bulk_modulus_GPa": 18.4}, "ground_state": {"method": "r²SCAN+rVV10", "program": "dft", "energy_above_hull_meV_per_atom": 164, "band_gap_eV": 1.47, "magnetic_order": "antiferromagnetic"}, "notes_on_the_results": {"notes": ["With 2% less and more volume (steps of 0.02 in ln V), and the shape and atoms relaxed, in the same magnetic order, the pressure changes by +0.39 and −0.35 GPa, which is a bulk modulus of 18.4 GPa. Each 1% of volume changes a by 0.47%, b by 0.28% and c by 0.17%, and the angles too.", "The r²SCAN+rVV10 gap changes by −40 meV when squeezed and by +38 meV when stretched, so dE/d ln V is 1.97 eV and dE/dP is −106.9 meV per GPa.", "The gap stays direct, so the least direct gap has nearly the same slope.", "The integral of the spin density's size, which is 0.05 μB per atom, changes by −0.12% when squeezed and by +0.08% when stretched, so d ln m/d ln V is 0.05."]}, "run_times": {"this_property": ["r²SCAN+rVV10 relaxation in a fixed cell, 11 runs (114 atoms, 45 k-points, spin-polarised): from 1.8 min (5 steps) to 7.4 min (9 steps) on 16 vCPUs, summing to 37 min.", "r²SCAN+rVV10 single point with band energies, 3 runs (114 atoms, 45 k-points, bands at 42 k-points, spin-polarised): 2.1 to 2.9 min each on 16 vCPUs, summing to 7.8 min.", "Together these used 12 vCPU-hours."]}}